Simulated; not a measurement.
{"formula": "K2PtI2Br4", "space_group": "I4/mmm", "property": "Bader charges", "method": {"name": "r²SCAN+rVV10, with Bader's analysis of the density", "program": "our DFT code", "known_error": "In our tests on over 100 crystals, our DFT code's and VASP's mean charges of an element differed by 0.01 e in the median, and by about 0.3 e at most, in perchlorates, where our DFT code's match a calculation with all the electrons."}, "notes": ["A Bader charge is not an oxidation state: in a salt it's usually smaller, and in an alloy it also counts how the atoms share the space.", "Our own script averages the atoms' charges, and gives any maximum of the density on a bond between two like atoms of a non-metal or metalloid to those atoms.", "The values leave out spin–orbit coupling.", "The remaining notes are on the crystal's structure and ground state.", "With spin–orbit coupling a gap in r²SCAN+rVV10 is usually too narrow, so it needn't be nearer the real one than the gap without."], "caution": "The crystal's structure or ground state is in some doubt; see the notes after the results.", "values": {"mean_charges_e": {"K": 0.87, "Pt": 0.49, "I": -0.28, "Br": -0.42}, "mean_basin_volumes_Å3": {"K": 23.2, "Pt": 16.7, "I": 43.5, "Br": 35.9}}, "structure": {"cell": {"a": 7.4, "c": 10.718}, "sites": [["K", "4d", 0, 0.5, 0.25], ["Pt", "2a", 0, 0, 0], ["I", "4e", 0, 0, 0.249], ["Br", "8h", 0.2373, 0.2373, 0]], "relaxed_in": "r²SCAN+rVV10", "starting_structure": "a calculated one from the Alexandria database"}, "ground_state": {"method": "r²SCAN+rVV10", "program": "our DFT code", "energy_above_hull_meV_per_atom": 21, "magnetic_order": "none"}, "notes_on_the_results": {"notes": ["The remaining notes are on the crystal's structure and ground state.", "In our tests on compounds of Rh, Ir, Pd, Pt or Au with oxygen or a halogen, so narrow a gap in r²SCAN+rVV10 was typically 45 to 65% narrower than HSE06's, which may itself be too wide."]}, "run_times": {"this_property": ["Our DFT code, r²SCAN+rVV10 single point with Bader charges (9 atoms, 5×5×5 k-mesh): 32 s on 4 vCPUs (Intel Xeon)."]}}